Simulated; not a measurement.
{"formula": "Sr2Pt2Cu", "space_group": "Immm", "property": "orbital make-up of the electronic states", "method": {"name": "r²SCAN, with Löwdin's projections of the states", "program": "our DFT code", "known_error": "In our tests on 61 crystals, our DFT code and VASP agreed within 0.05 eV on a centre and 1 point on a share nine times in ten, but another choice of orbitals often changes a share by 10 to 60% of itself, and typically moves a centre by 0.1 eV, or by 0.3 for an early metal's d and 0.7 for a metal's p."}, "notes": ["Our DFT code projects the states on free atoms' orbitals, made orthogonal by Löwdin's method, and our own script averages over energy, so counts and shares are approximate.", "A shell's centre is the mean energy of the middle 80% of its filled states, over all its element's atoms, and its marks are the means around their 10% and 90% points. Its count includes its share of the bonds, so a formally empty shell has one too.", "Energies are from the Fermi level, and states are counted down to −12 eV. A shell may have gaps between its marks, so its centre is a mean and needn't be a level. Weight in a distant band can pull a mark far out, and the centre too.", "Densities of states are of both spins, and are converged to about 5%, except beside narrow peaks and in dips. Those at the Fermi level are averaged over about 0.1 eV, so beside a steep edge they take in its tail.", "The rest of the states lies in shells that aren't named, such as most elements' outer s, or in no orbital, as between the atoms. Most metals' empty p shells aren't projected on, so their neighbours' counts and shares take in part of that weight.", "The empty d shell of Sr is projected on for the shares, and not for the counts.", "The d shell of Sr is wide enough to take in part of the neighbours' states, so its weight at the Fermi level can be too high.", "These states are calculated without spin–orbit coupling, which would split Pt 5d."], "structure": {"cell": {"a": 4.407, "b": 5.618, "c": 9.175}, "sites": [["Sr", "4i", 0, 0, 0.3064], ["Pt", "4g", 0, 0.2487, 0], ["Cu", "2b", 0, 0.5, 0.5]], "relaxed_in": "r²SCAN", "starting_structure": "a calculated one from the Alexandria database"}, "values": {"filled_shells": {"Pt 5d": {"electrons_per_atom": 9.4, "centre_eV": -2.99, "lower_mark_eV": -4.3, "upper_mark_eV": -1.5}, "Cu 3d": {"electrons_per_atom": 9.8, "centre_eV": -2.6, "lower_mark_eV": -3.8, "upper_mark_eV": -1.6}}, "states_at_the_fermi_level_per_eV_per_atom": 0.31, "mean_states_per_eV_per_atom_in_ranges_from_the_fermi_level": {"−1.5 to 0 eV": 0.52, "−0.3 to 0 eV": 0.32, "0 to 0.3 eV": 0.33, "0 to 1.5 eV": 0.48}, "shares_at_the_fermi_level_percent": {"Sr 4d": 31, "Pt 5d": 23, "Cu 3d": 7, "the rest": 39}, "states_at_the_fermi_level_per_eV_per_atom_of_its_element": {"Sr 4d": 0.24, "Pt 5d": 0.17, "Cu 3d": 0.11}}, "ground_state": {"method": "r²SCAN", "program": "our DFT code", "energy_above_hull_meV_per_atom": 0, "magnetic_order": "none"}, "notes_on_the_results": {"notes": ["Within 1.5 eV of the Fermi level the density of states, per eV and atom and averaged over about 0.1 eV, is highest (1.05) at −1.45 eV. Within 1.5 eV of the Fermi level it is lowest (0.31) at −0.05 eV."]}, "run_times": {"this_property": ["Our DFT code, r²SCAN single point with density of states, 2 runs (5 atoms, 9×9×9 k-mesh, 17×17×17 k-mesh for the density of states): 21 to 25 s each on 16 vCPUs (AMD EPYC).", "Of these, the runs added for the analysis of the shells (methods run: r²SCAN) used 5.6 vCPU-minutes.", "Of these, the runs added for the analysis of the Fermi level (methods run: r²SCAN) used 6.7 vCPU-minutes.", "A calculation may also rest on runs that weren't added for it."]}}